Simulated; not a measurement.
{"formula": "Cs2Rb3OsO6", "space_group": "C2/m", "property": "band gap", "method": {"name": "HSE06, without phonons or spin–orbit coupling", "program": "dft", "known_error": "In our one test on a magnet of a 4d or 5d metal HSE06's gap was about 2 eV wider than the measured one, and in 44 magnetic insulators of 3d metals it missed by 0.7 eV on average."}, "notes": ["The least direct gap is taken within one spin.", "HSE06's band edges were sought on its k-mesh, at points where the ground state's bands lie at or near their edges, and where its own levels pointed to a narrower gap. So a place that symmetry doesn't fix is usually taken from those bands, and is only rough.", "Spin–orbit coupling, which is left out, may change this gap.", "An atomic sphere holds only a third to three quarters of a 4d or 5d ion's spin.", "Coordinates of k are in the reciprocal axes of the conventional cell.", "The remaining notes are on the crystal's structure and ground state.", "The magnetic orders were compared without spin–orbit coupling, which is strong on Os, and can change which is lowest.", "r²SCAN can choose the wrong magnetic order, or give one to a crystal that really has none."], "caution": "Some of these results are doubtful; see the notes after them.", "structure": {"cell": {"a": 6.899, "b": 11.922, "c": 6.451, "beta": 111.87}, "sites": [["Cs", "4g", 0, 0.1684, 0], ["Rb", "2c", 0, 0, 0.5], ["Rb", "4h", 0, 0.3433, 0.5], ["Os", "2b", 0, 0.5, 0], ["O", "4i", 0.3316, 0, 0.1806], ["O", "8j", 0.1742, 0.3876, 0.1869]], "relaxed_in": "r²SCAN", "starting_structure": "a calculated one from the Alexandria database"}, "values": {"band_gap_eV": 1.29, "gap_type": "indirect", "valence_top_at": "near k = (0.34, 0.33, 0.19)", "conduction_bottom_at": "zone-boundary point k = (0, 1, 0)", "least_direct_gap_eV": 1.35, "least_direct_gap_at": "zone-boundary point k = (0, 1, 0)", "band_gap_with_spin_orbit_eV": null, "sizes_of_the_largest_moments_within_atomic_spheres_μB": {"Os": 0.43}}, "ground_state": {"method": "r²SCAN", "program": "dft", "energy_above_hull_meV_per_atom": 17, "band_gap_eV": 0.14, "band_gap_with_spin_orbit_eV": 0.14, "magnetic_order": "ferromagnetic", "kind_of_order_is_decided_in_this_method": false}, "notes_on_the_results": {"notes": ["Both edges belong to the majority spin.", "HSE06 can hold up moments and open a false gap in a compound of a 4d or 5d metal that is really a metal, as many ruthenates and molybdates are.", "HSE06 with spin–orbit coupling isn't set up here for magnets. The change that the coupling makes in r²SCAN would leave a gap of 1.29 eV, but what it does to this partly filled shell there needn't hold in HSE06.", "The remaining notes are on the crystal's structure and ground state.", "A distortion to a lower symmetry strains the crystal by up to 0.4% and shifts atoms by up to 0.02 Å, which is averaged out in the structure that is given."]}, "run_times": {"this_property": ["HSE06 single point with band energies, 2 runs (12 atoms, 36 k-points, spin-polarised): 24 s (bands at 13 k-points) and 63 s (bands at 7 k-points) on 16 vCPUs."]}}